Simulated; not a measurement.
{"formula": "Ca4AsNSe", "space_group": "I4mm", "property": "piezoelectric response", "method": {"name": "r²SCAN, from the Berry phases and stresses of strained cells, the Born charges and the vibrations at Γ, at 0 K", "program": "dft", "known_error": "In our tests of r²SCAN on three crystals like wurtzite, d₃₃ was 2 to 20% from the measured one, and a soft crystal's coefficients, or those whose electrons' and atoms' parts largely cancel, can be much further off."}, "notes": ["The coefficients are the independent ones of one domain, in Voigt's notation, with x along a and y in the plane of a and b. e is for a held strain, and d for a free crystal. Both change sign in the inverted crystal.", "The remaining notes are on the crystal's structure and ground state.", "The gap in r²SCAN is typically 20 to 30% too narrow, by our tests."], "values": {"largest_longitudinal_e_C_per_m2": 0.79, "largest_longitudinal_d_pC_per_N": 9.1, "largest_shear_d_pC_per_N": 9.5, "size_of_hydrostatic_d_pC_per_N": 0.7, "largest_longitudinal_g_mV_m_per_N": 64.3, "largest_thickness_coupling_k2_percent": 3.9, "largest_shear_thickness_coupling_k2_percent": 1.8, "largest_clamped_film_e31f_C_per_m2": 0.51, "largest_harvesting_figure_GPa": 1.9, "e_C_per_m2": {"e15": -0.28, "e31": 0.29, "e33": -0.79}, "d_pC_per_N": {"d15": -7.8, "d31": 4.2, "d33": -9.1}, "elastic_constants_GPa": {"C11": 124, "C12": 15.3, "C13": 32.7, "C33": 116, "C44": 36.0, "C66": 37.5}}, "structure": {"cell": {"a": 4.637, "c": 15.121}, "sites": [["Ca", "2a", 0, 0, 0], ["Ca", "2a", 0, 0, 0.3279], ["Ca", "4b", 0, 0.5, 0.1597], ["As", "2a", 0, 0, 0.5237], ["N", "2a", 0, 0, 0.1725], ["Se", "2a", 0, 0, 0.8047]], "relaxed_in": "r²SCAN", "starting_structure": "a calculated one from the Alexandria database"}, "ground_state": {"method": "r²SCAN", "program": "dft", "energy_above_hull_meV_per_atom": 34, "magnetic_order": "none"}, "notes_on_the_results": {"notes": ["The longitudinal e is largest in size along c, at −0.79 C/m². Of that, −0.01 comes from the electrons with the atoms held, and −0.78 from the atoms' shifts.", "A plate's most nearly longitudinal thickness vibration has a coupling k² of up to 3.9%, with the plate's normal along c. Along it, the static permittivity with the cell held is 14.9, and the stiffness against stretching is 116 GPa. A shear thickness vibration's k² is up to 1.8%, with the normal along (x, y, z) = (0.70, 0.00, 0.71). Its motion is along (x, y, z) = (−0.70, 0.00, 0.71), with an e of 0.38 C/m² in size and a stiffness at zero field of 43.6 GPa. The static permittivity along that normal is 20.7.", "In a film that its substrate holds in the plane, the transverse coefficient e₃₁,f, which is the charge on its faces for a stretch in the plane, is up to 0.51 C/m² in size, with the film's normal along c. With that normal, e₃₁,f is +0.51 C/m² for any stretch in the plane. Of the +0.51, +0.02 comes from the electrons with the atoms held, and +0.49 from the atoms' shifts. The harvesting figure e₃₁,f²/ε is up to 1.9 GPa, with the normal along c, where the film's relative permittivity is 15.5.", "In size, the largest longitudinal d is 9.1 pC/N, along c. The largest voltage coefficient g of a plate with electrodes on its faces, which is d over the free crystal's permittivity, both along its normal, is 64.3 mV m/N, along c. The largest shear coefficient of any cut is 9.5 pC/N in size, with the field along any direction 49° from c, and the shear in a plane that contains the field. The hydrostatic coefficient, which is the polarisation that an equal pressure on all sides gives, is 0.7 pC/N in size. For a field along the polar axis, in whichever sense gives the larger result, the least of the three principal strain coefficients is −4.2 pC/N."]}, "run_times": {"this_property": ["r²SCAN DFPT Γ-point phonons, permittivity and Born charges with their ground state (7 atoms, 100 k-points, further k-points of its own for the field's response): 53 s on 16 vCPUs (Intel Xeon).", "r²SCAN single point with Berry-phase polarisation, 5 runs (7 atoms, 7×7×7 k-mesh): 18 to 32 s each on 4 vCPUs (Intel Xeon), summing to 2.1 min.", "Together these used 23 vCPU-minutes."]}}